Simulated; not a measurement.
{"formula": "Ba5SrMg6", "space_group": "Immm", "property": "relaxed structure and formation energy", "method": {"name": "r²SCAN", "program": "dft", "known_error": "On alloys and other crystals with few anions or none in our tests, it missed measured formation enthalpies by 0.05 eV per atom and volumes by 1.5% on average. Its competing phases and elements may have used any of our builds. Put on one zero, their energies agreed within 0.13 meV per atom in nine of ten, but about one magnetic run in fifty ended in another state."}, "notes": ["A learned potential took the relaxation's first steps, and DFT finished it. No distortion of lower symmetry was looked for, except any that an order of spins or orbitals brings, so the crystal may be unstable against one.", "The hull is built from a list of measured and predicted phases of these elements, in the same method. Most of those were relaxed by a learned potential and then loosely by DFT, which in a few left the potential's cell as it was.", "The states at the Fermi level are averaged over about 0.1 eV.", "A label such as Ba1 counts that element's sites, in the structure's order.", "The formation energy is relative to bcc Ba, fcc Sr (ferromagnetic in r²SCAN, unlike the real metal; the moments lower that metal by about 8 meV per Sr atom) and hcp Mg.", "Our list of phases has no other structure of this formula, so none was compared."], "structure": {"cell": {"a": 6.157, "b": 8.662, "c": 18.491}, "sites": [["Ba", "2a", 0, 0, 0], ["Ba", "4i", 0, 0, 0.3296], ["Ba", "4j", 0.5, 0, 0.1648], ["Sr", "2d", 0.5, 0, 0.5], ["Mg", "4h", 0, 0.2337, 0.5], ["Mg", "8l", 0, 0.258, 0.1633]], "relaxed_in": "r²SCAN", "before_relaxation": {"source": "a calculated one from the Alexandria database", "space_group": "Immm", "cell": {"a": 6.127, "b": 8.689, "c": 18.387}, "sites": [["Ba", "2a", 0, 0, 0], ["Ba", "4i", 0, 0, 0.3319], ["Ba", "4j", 0.5, 0, 0.1659], ["Sr", "2d", 0.5, 0, 0.5], ["Mg", "4h", 0, 0.2423, 0.5], ["Mg", "8l", 0, 0.2554, 0.1645]]}}, "values": {"formation_energy_eV_per_atom": -0.049, "energy_above_hull_meV_per_atom": 31, "cohesive_energy_eV_per_atom": 1.9, "band_gap_eV": 0.0, "states_at_fermi_level_per_eV_per_atom": 0.8, "unenhanced_sommerfeld_coefficient_mJ_per_K2_per_mol_of_atoms": 1.89, "density_g_per_cm3": 3.1, "volume_Å3_per_atom": 41.09, "magnetic_order": "none", "dimensions_of_bonding": 3, "is_polar": false, "nearest_neighbours_Å": {"Sr–Mg": 3.68, "Ba–Mg": 3.73}, "neighbours": {"Ba1": "8 Mg (4 at 3.76 and 4 at 3.85 Å), 2 Sr at 4.33 Å and 4 Ba at 4.33 Å", "Ba2": "8 Mg (4 at 3.73, 2 at 3.75 and 2 at 3.80 Å) and 4 Ba at 4.33 Å", "Ba3": "8 Mg (4 at 3.80, 2 at 3.81 and 2 at 3.82 Å) and 6 Ba at 4.33 Å", "Sr": "8 Mg at 3.68 Å and 6 Ba (2 at 4.33 and 4 at 4.41 Å)", "Mg1": "2 Sr at 3.68 Å and 6 Ba (2 at 3.75, 2 at 3.82 and 2 at 3.85 Å)", "Mg2": "1 Sr at 3.68 Å and 7 Ba at 3.73 to 3.81 Å"}, "lowest_mixture_of_other_formulas": [{"formula": "BaMg2", "space_group": "P6_3/mmc", "share_of_atoms": 0.6, "formation_energy_eV_per_atom": -0.097, "structure_is_from": "the Materials Project"}, {"formula": "Ba13Sr2", "space_group": "P-1", "share_of_atoms": 0.25, "formation_energy_eV_per_atom": -0.022, "structure_is_from": "Alexandria"}, {"formula": "SrMg2", "space_group": "P6_3/mmc", "share_of_atoms": 0.15, "formation_energy_eV_per_atom": -0.111, "structure_is_from": "the Materials Project"}], "energy_above_that_mixture_meV_per_atom": 31}, "notes_on_the_results": {"notes": ["The relaxed crystal is itself among the listed phases, one from Alexandria.", "No lower state came from starting with parallel or opposed spins."]}, "run_times": {"relaxation_and_ground_state": ["The learned potential PET-MAD, first guess at the structure, which DFT may not use (12 atoms): 13 s on 4 vCPUs (Intel Xeon).", "r²SCAN single point, 9 runs (12 atoms): from 13 s (64 k-points, light settings) to 54 s (64 k-points, spin-polarised, light settings) on 4 vCPUs (AMD EPYC), summing to 4.2 min.", "r²SCAN relaxation, 2 runs (12 atoms): 9 s (200 k-points, 4 steps) and 16 s (72 k-points, 6 steps) on 16 vCPUs (AMD EPYC).", "r²SCAN single point with band energies (12 atoms, 120 k-points, bands at 108 k-points): 8 s on 16 vCPUs (AMD EPYC).", "Together these used 26 vCPU-minutes."]}}